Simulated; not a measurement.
{"formula": "La2Mg17Ru4", "space_group": "I-42m", "property": "electric field gradients and quadrupole couplings", "method": {"name": "r²SCAN", "program": "dft", "known_error": "In our tests on 74 crystals, 83 quadrupole couplings of various elements lay typically 10% from the measured ones, and within 25% four times in five, though small ones can be far off."}, "notes": ["The gradients are for atoms at rest. Vzz is the tensor's principal value of largest size. A coupling is the size of eQVzz/h, for the isotope's tabulated quadrupole moment Q (Stone, IAEA, INDC(NDS)-0833, 2021). A site's number counts its element's sites in the structure's order."], "caution": "Some of these results are doubtful; see the notes after them.", "values": {"sites": {"La": {"Vzz_1e21_V_per_m2": 35.7, "asymmetry": 0.42, "Vzz_axis": "at right angles to c (towards a neighbouring Ru)", "isotope": "139La", "quadrupole_coupling_size_MHz": 178, "highest_NQR_line_MHz": 37.5}, "Mg1": {"Vzz_1e21_V_per_m2": 0.42, "asymmetry": 0.0, "isotope": "25Mg", "quadrupole_coupling_size_MHz": 2.0, "highest_NQR_line_MHz": 0.601}, "Mg2": {"Vzz_1e21_V_per_m2": -2.64, "asymmetry": 0.42, "isotope": "25Mg", "quadrupole_coupling_size_MHz": 12.7, "highest_NQR_line_MHz": 3.69}, "Mg3": {"Vzz_1e21_V_per_m2": -2.99, "asymmetry": 0.12, "isotope": "25Mg", "quadrupole_coupling_size_MHz": 14.4, "highest_NQR_line_MHz": 4.3}, "Mg4": {"Vzz_1e21_V_per_m2": -2.67, "asymmetry": 0.16, "isotope": "25Mg", "quadrupole_coupling_size_MHz": 12.8, "highest_NQR_line_MHz": 3.83}, "Ru": {"Vzz_1e21_V_per_m2": 13.0, "asymmetry": 0.04, "isotope": "101Ru", "quadrupole_coupling_size_MHz": 144, "highest_NQR_line_MHz": 43.3}}}, "structure": {"cell": {"a": 9.896, "c": 10.054}, "sites": [["La", "4e", 0, 0, 0.3472], ["Mg", "2a", 0, 0, 0], ["Mg", "8g", 0.3221, 0, 0.5], ["Mg", "8i", 0.2172, 0.2172, 0.0687], ["Mg", "16j", 0.0507, 0.2984, 0.8106], ["Ru", "8i", 0.1752, 0.1752, 0.3337]], "relaxed_in": "r²SCAN", "starting_structure": "a guess, made by putting other elements into another crystal's structure, and relaxing or resizing it with learned potentials"}, "ground_state": {"method": "r²SCAN", "program": "dft", "energy_above_hull_meV_per_atom": 10, "magnetic_order": "none"}, "notes_on_the_results": {"notes": ["At Mg1, Mg2, Mg3, Mg4 and Ru, a coarser mesh of k-points may change the gradient by up to a quarter, or by 0.04 × 10²¹ V/m² where it is small."]}, "run_times": {"this_property": ["r²SCAN single point with electric field gradients, 2 runs (23 atoms): 32 s (192 k-points) and 52 s (8×8×8 k-mesh) on 16 vCPUs (Intel Xeon)."]}}